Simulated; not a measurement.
{"formula": "Gd2Zr2O7", "space_group": "Fd-3m", "property": "electronic permittivity and Born charges", "method": {"name": "HSE06 perturbation theory, with the ions held, on the structure from r²SCAN, in its magnetic order and averaged over that order's domains", "program": "dft", "known_error": "In our tests of HSE06 on 15 magnetic insulators, beside four in which it gave no value or didn't finish, the electronic permittivity was typically 6% from the measured one, and no crystal's mean error was much over 10%, except in two compounds of Eu, whose values were 20 and 51% too high."}, "notes": ["The indices and the reflectance, at normal incidence, hold well below the gap and above the vibrations, and the polarisability is by Clausius and Mossotti's relation.", "Tensors have x along a and y in the plane of a and b, and a Born tensor is that of the atom at its site's listed position, with a row for each direction of the field. An element's sites are numbered in the structure's order.", "The structure's stability wasn't tested in HSE06.", "The remaining notes are on the crystal's structure and ground state.", "The gap in r²SCAN is typically 20 to 30% too narrow, by our tests.", "r²SCAN can choose the wrong magnetic order, or give one to a crystal that really has none."], "caution": "The crystal's structure or ground state is in some doubt; see the notes after the results.", "values": {"electronic_permittivity": 4.19, "refractive_index": 2.05, "principal_refractive_indices": [2.047, 2.047, 2.047], "birefringence": 0.0, "reflectance_below_the_gap": 0.118, "electronic_polarisability_Å3_per_formula_unit": 18.2, "electronic_permittivity_tensor": [[4.19, 0, 0], [0, 4.19, 0], [0, 0, 4.19]], "born_charges_e": [{"site": "Gd", "mean": 4.0, "tensor": [[4.0, 0.05, 0.05], [0.05, 4.0, 0.05], [0.05, 0.05, 4.0]]}, {"site": "Zr", "mean": 5.51, "tensor": [[5.51, -0.39, -0.39], [-0.39, 5.51, -0.39], [-0.39, -0.39, 5.51]]}, {"site": "O1", "mean": -2.68}, {"site": "O2", "mean": -2.73, "tensor": [[-2.45, 0, 0], [0, -2.86, -0.94], [0, -0.94, -2.86]]}]}, "structure": {"origin_choice": 2, "cell": {"a": 10.572}, "sites": [["Gd", "16c", 0, 0, 0], ["Zr", "16d", 0.5, 0.5, 0.5], ["O", "8a", 0.125, 0.125, 0.125], ["O", "48f", 0.4122, 0.125, 0.125]], "relaxed_in": "r²SCAN", "starting_structure": "a calculated one from the Materials Project"}, "ground_state": {"method": "r²SCAN", "program": "dft", "energy_above_hull_meV_per_atom": 19, "magnetic_order": "antiferromagnetic"}, "notes_on_the_results": {"notes": ["The field's k-mesh was a little too coarse. So HSE06's response is corrected by half of the change that PBEsol shows from that mesh to a converged one, since HSE06's electronic permittivity changed by about that share in our tests. Uncorrected, the mean electronic permittivity is 4.12.", "The remaining notes are on the crystal's structure and ground state.", "Learned potentials relaxed some other structures of this formula and put them higher, and DFT didn't calculate them, so one may still be lower."]}, "run_times": {"this_property": ["HSE06 single point (22 atoms, 2×2×2 k-mesh, spin-polarised): 22 s on 16 vCPUs (AMD EPYC).", "HSE06 DFPT permittivity and Born charges with their ground state (22 atoms, 2×2×2 k-mesh, spin-polarised): 15 min on 16 vCPUs (AMD EPYC).", "PBEsol single point, 2 runs (22 atoms, spin-polarised): 12 s (3×3×3 k-mesh) and 40 s (5×5×5 k-mesh) on 4 vCPUs (Intel Xeon).", "PBEsol single point with band energies (22 atoms, 5×5×5 k-mesh, bands at 52 k-points, spin-polarised): 20 s on 16 vCPUs (Intel Xeon 6975P-C).", "PBEsol single point with band energies (22 atoms, 5×5×5 k-mesh, bands at 4 k-points, spin-polarised): 43 s on 4 vCPUs (Intel Xeon Platinum 8259CL).", "PBEsol DFPT permittivity and Born charges with their ground state (22 atoms, 2×2×2 k-mesh, spin-polarised): 3.0 min on 4 vCPUs (Intel Xeon 6975P-C).", "PBEsol DFPT permittivity and Born charges with their ground state (22 atoms, 4×4×4 k-mesh, spin-polarised): 3.9 min on 16 vCPUs (Intel Xeon).", "Together these used 5.4 vCPU-hours."]}}